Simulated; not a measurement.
{"formula": "MgB4", "space_group": "Pnma", "property": "relaxed structure and ground state", "method": {"name": "rev-vdW-DF2", "program": "VASP 6.6.1", "in_general": "The crystal is relaxed with density functional theory in VASP, a plane-wave PAW code, using rev-vdW-DF2, a nonlocal van der Waals functional, with spin. DFT starts from a learned potential's guess (PET-MAD or PET-OMat) where that lies near the starting structure, and from the starting structure too where the guess goes far. A few collinear magnetic orders are tried wherever a moment survives, and the relaxation keeps the starting symmetry unless such an order lowers it. All this is at 0 K, for perfectly ordered crystals, without zero-point energy, spin–orbit coupling or a Hubbard U. VASP gives the energies, forces and stresses, and our own optimiser moves the atoms and the cell, with the stress corrected for the finite cutoff."}, "structure": {"cell": {"a": 5.481, "b": 4.392, "c": 7.397}, "sites": [["Mg", "4c", 0.0443, 0.25, 0.138], ["B", "4c", 0.0523, 0.25, 0.6478], ["B", "4c", 0.2209, 0.25, 0.8474], ["B", "8d", 0.1332, 0.0582, 0.437]], "relaxed_in": "rev-vdW-DF2", "starting_structure": "a measured one from the Crystallography Open Database", "before_relaxation": {"space_group": "Pnma", "cell": {"a": 5.464, "b": 4.428, "c": 7.472}, "sites": [["Mg", "4c", 0.051, 0.25, 0.136], ["B", "4c", 0.059, 0.25, 0.646], ["B", "4c", 0.225, 0.25, 0.843], ["B", "8d", 0.13, 0.058, 0.434]]}}, "values": {"volume_Å3_per_atom": 8.9, "density_g_per_cm3": 2.52, "formation_energy_eV_per_atom": -0.142, "band_gap_eV": 0.34, "least_direct_gap_eV": 0.72, "magnetic_order": "none"}, "measured": ["Measured at an unlisted temperature: a = 5.464 Å, b = 4.428 Å and c = 7.472 Å (Comptes Rendus Hebdomadaires des Seances de l'Academie des Sciences, Serie C, Sciences Chimiques 275, 41, 1972; COD 1511477). The relaxed volume is 1.5% smaller. In the measured cell, the relaxed fractional coordinates put every atom within 0.04 Å of its measured place."], "notes_on_the_results": {"notes": ["Relaxed MgB₄: space group Pnma, 20 atoms in the primitive cell, 8.90 Å³ per atom, 2.52 g/cm³", "Neighbours: Mg has 11 B at 2.36 to 2.76 Å [2 more B at 2.98 Å]. B1 has 6 B at 1.74 to 1.83 Å and 2 Mg at 2.76 Å. B2 has 4 B (2 at 1.71, 1 at 1.74 and 1 at 1.82 Å) and 3 Mg (1 at 2.36 and 2 at 2.64 Å). B3 has 5 B at 1.69 to 1.83 Å and 3 Mg (1 at 2.42, 1 at 2.47 and 1 at 2.68 Å). The shortest Mg–Mg distance is 3.04 Å.", "Formation energy: −0.142 eV per atom, from hcp Mg (space group P6_3/mmc) and α-rhombohedral B (space group R-3m).", "Magnetism: no moments survive from a start with parallel spins.", "Band gap (rev-vdW-DF2): 0.34 eV, indirect, from Γ to a point near k = (0.33, 0, 0.47). The least direct gap is 0.72 eV, at a point near k = (0, 0, 0.17). Here k is in the reciprocal axes of the conventional cell."]}, "run_times": {"this_calculation": ["VASP, rev-vdW-DF2 single point, 2 runs (20 atoms): 36 s (36 k-points, spin-polarised, light settings) and 52 s (120 k-points) on 32 vCPUs (AMD EPYC).", "The learned potential PET-OMat, finite-difference Hessian to precondition DFT's relaxation (20 atoms): 10 s on 4 vCPUs (AMD EPYC).", "VASP, rev-vdW-DF2 relaxation (20 atoms, 72 k-points, 6 steps): 2.4 min on 32 vCPUs (AMD EPYC).", "VASP, rev-vdW-DF2 single point with band energies (20 atoms, 120 k-points, bands at 172 k-points): 1.9 min on 32 vCPUs (Intel Xeon).", "Together these used 3.1 vCPU-hours."]}}